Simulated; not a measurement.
{"material": "amorphous Zn₆₉W₁₇Ga₁₄ oxide", "nominal_atomic_percent": {"Ga": 5.81, "O": 58.51, "W": 7.05, "Zn": 28.63}, "how_its_cells_were_made": "The learned potential PET-MAD-S 1.6 cooled 6 melts of about 101 atoms (starting temperature 2200 to 2500 K) at 47 to 56 K/ps, with its pressure corrected to DFT's, to 45% of their starting temperature, and then to 300 K in a few ps. VASP, in r²SCAN+rVV10 without spin, then relaxed each glass's atoms and volume at 0 K. Springs kept the hot anions from pairing. So fast a quench leaves more disorder than a real glass has, and the composition may really crystallise or unmix.", "cell": "Number 5 of 6. One cell's values scatter about the glass's.", "atoms_in_the_cell": {"Ga": 6, "O": 59, "W": 7, "Zn": 29}, "structure": {"method": "A learned potential's quench, last relaxed in r²SCAN+rVV10 by our DFT code.", "cubic_cell_side_angstrom": 10.853, "positions_angstrom": {"Ga": [[0.34, 10.69, 6.18], [10.53, 8.44, 9.91], [8.98, 8.52, 4.89], [7.1, 9.76, 2.6], [4.84, 2.76, 7.43], [2.63, 4.04, 1.55]], "O": [[3.63, 0.94, 0.9], [5.18, 7.32, 5.74], [8.07, 1.63, 5.35], [4.31, 4.55, 7.63], [2.88, 9.65, 9.93], [2.66, 7.87, 6.83], [3.08, 1.07, 3.61], [0.92, 0.29, 2.0], [10.38, 5.23, 2.51], [7.95, 10.02, 4.24], [8.4, 4.01, 0.82], [3.94, 3.25, 2.52], [3.78, 7.45, 3.56], [7.84, 8.23, 6.43], [5.76, 4.06, 10.07], [1.31, 1.46, 9.54], [10.22, 8.97, 3.36], [1.63, 8.5, 1.91], [10.35, 7.07, 0.26], [0.1, 4.57, 9.84], [4.6, 8.17, 0.87], [0.94, 6.41, 4.91], [0.05, 10.11, 10.57], [9.18, 6.72, 4.43], [1.13, 3.85, 4.26], [6.0, 2.27, 1.33], [10.2, 6.1, 7.14], [6.32, 4.83, 5.05], [1.03, 8.13, 8.68], [9.36, 4.11, 5.06], [8.83, 8.61, 9.12], [9.17, 1.62, 2.19], [2.43, 5.78, 1.99], [1.08, 3.97, 7.36], [2.07, 9.47, 4.49], [10.38, 9.0, 6.1], [6.53, 7.98, 2.9], [0.22, 0.58, 4.47], [3.12, 3.81, 10.61], [6.65, 2.95, 7.3], [6.07, 10.56, 10.33], [8.69, 0.96, 10.15], [3.42, 2.22, 6.37], [8.64, 5.44, 9.02], [9.92, 0.42, 7.43], [8.29, 9.72, 1.28], [6.41, 5.96, 7.61], [1.05, 3.02, 1.51], [3.6, 5.14, 5.34], [5.48, 10.64, 2.41], [4.9, 10.1, 5.44], [7.0, 10.77, 7.31], [4.38, 1.57, 8.77], [3.47, 6.85, 9.45], [4.65, 9.03, 8.09], [5.65, 1.8, 4.14], [2.01, 10.75, 6.88], [5.43, 5.57, 1.85], [9.32, 3.16, 7.85]], "W": [[0.98, 9.65, 3.09], [3.0, 8.35, 8.65], [5.23, 5.6, 6.22], [10.4, 4.54, 8.09], [5.03, 7.24, 2.29], [4.64, 1.55, 2.71], [10.37, 5.36, 4.3]], "Zn": [[7.82, 9.91, 10.26], [8.75, 9.68, 7.48], [8.21, 1.57, 7.35], [6.55, 0.35, 5.29], [7.52, 3.41, 5.38], [9.19, 0.96, 4.01], [0.72, 7.52, 6.65], [7.76, 1.87, 0.66], [10.38, 0.76, 9.27], [1.26, 2.03, 3.38], [4.19, 5.08, 9.55], [4.62, 2.33, 10.59], [5.51, 10.81, 8.57], [9.26, 5.53, 0.01], [4.58, 10.1, 0.5], [9.98, 3.36, 1.8], [8.23, 6.94, 7.85], [2.52, 1.27, 8.09], [1.3, 3.15, 10.33], [2.54, 5.85, 3.92], [3.63, 8.55, 5.25], [0.94, 6.71, 1.35], [7.07, 4.34, 8.7], [3.35, 0.43, 5.48], [1.88, 0.17, 0.16], [9.8, 0.08, 1.12], [6.03, 8.91, 6.62], [6.48, 4.21, 1.03], [2.29, 3.73, 5.83]]}}, "density": {"method": "The volume that VASP's r²SCAN+rVV10 gave after the learned potential's quench.", "known_error": "It was 4% from the measured density (root mean square) in 45 oxide glasses and dense films.", "g_per_cm3": 5.9}, "thermal_conductivity": {"method": "Calculated by the harmonic theory of Allen and Feldman, in r²SCAN+rVV10 without spin, by our plane-wave PAW DFT code. That relaxed the cell's atoms again at its volume, to 0.003 eV/Å, and found its force constants by perturbation theory, at 500 eV and Γ. They were interpolated to 4×4×4 wavevectors, with the long-ranged forces of the Born charges. A mode's diffusivity sums its couplings to the others by the heat flux, and we gave that sum's delta function a Gaussian's standard deviation of 0.94 meV, which is four spacings of the lower half of the modes. The modes have Bose–Einstein statistics, and the structure is frozen at every temperature. Anharmonicity, the long free paths of sound waves, any electrons' heat and a film's interfaces are left out.", "known_error": "It usually reads low, and it failed its check on films. For about 55 bulk oxide glasses at room temperature, it gave a median 0.8 of the measured value, and 0.65 to 1.1 for eight in ten. About a quarter of those were measured as diffusivities, which we multiplied by our own heat capacities. For 19 oxide and nitride films the median was 0.8 too, but that range was 0.5 to 1.6, and it predicted the changes between one laboratory's films no better than assuming none. In–Zn and In–Ga–Zn oxides read 0.45 to 0.75, and no oxide of Hf or Zr could be checked. Other temperatures are nearly unchecked, and the cold values can be much lower still, as Si₃N₄'s was at 100 K.", "at_300_k_w_per_m_k": 0.694, "along_x_y_and_z_at_300_k_w_per_m_k": [0.758, 0.697, 0.626], "by_temperature_w_per_m_k": {"100 K": 0.414, "150 K": 0.531, "200 K": 0.607, "250 K": 0.658, "300 K": 0.694, "400 K": 0.738, "500 K": 0.762, "600 K": 0.777}}, "dielectric_response": {"method": "Perturbation theory in r²SCAN+rVV10 by our DFT code, on a shifted 2×2×2 mesh, with the ions' part from the harmonic modes at Γ. One soft mode can dominate that part in a cell.", "known_error": "These weren't themselves checked against measurements. In 356 oxide cells both constants were a median 2% above those of a method in VASP, whose static constant erred by about 25% against measured oxides. That one was 1.6 to 1.8 times too high for five of nine films with much La or Zr, and only 0.4 to 0.6 of the four highest measured constants, those of Nb₂O₅, SrTa₂O₆, LaLuO₃ and a bismuth borate.", "electronic_dielectric_constant": 3.94, "static_dielectric_constant": 13.0, "mean_born_charges_e": {"Ga": 3.01, "O": -2.01, "W": 5.21, "Zn": 2.21}}, "run_times": ["r²SCAN+rVV10 relaxation, perturbation theory with a field and Allen–Feldman sums in our DFT code (101 atoms): 665 s on 16 vCPUs (AMD EPYC)."]}